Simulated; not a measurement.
{"formula": "Ga5As3Se3", "space_group": "Pmm2", "property": "point defect", "of": {"defect": "O on As's site", "site": ["As", "1c", 0.5, 0, 0.2541]}, "method": {"name": "HSE06 supercell at one k-point, with the atoms held where r²SCAN+rVV10 left them after a search in PBEsol, and corrected for its size", "program": "VASP 6.6.1, with our DFT code for the band gap and the permittivities, and pydefect 0.10.1 for the correction"}, "notes": ["Charges from +1 to −1 were calculated, in a supercell of 55 atoms whose images lie 9.7 Å apart. There, at one mean-value k-point, away from Γ, VASP relaxed 13 defect structures with PBEsol, and then, with r²SCAN+rVV10, the best at each charge that the defect held. A relaxation stops, often at its first step in the second functional, once it is predicted to gain under 4 meV more in the first or 8 meV in the second, and that gain is counted. One that runs out of steps may have up to 50 meV left. The size correction (after Kumagai and Oba) uses a static permittivity of 11.1 to 12.8 by axis. Of two sites it is on the one that is lowest at a charge of +1, by 0.05 eV in PBEsol. Its other charges were started only there, and on another site its levels may differ.", "Only the nearest neighbours are listed, so longer bonds may be left out."], "caution": "The crystal's structure or ground state is in some doubt; see the notes after the results.", "values": {"host_band_gap_eV": 1.47, "stable_charges": [1, -1], "transition_levels": [{"charges": "+1/-1", "above_valence_band_eV": 0.76, "below_conduction_band_eV": 0.71}]}, "structure": {"cell": {"a": 3.932, "b": 11.768, "c": 5.62}, "sites": [["Ga", "1a", 0, 0, 0], ["Ga", "2g", 0, 0.3419, 0.0079], ["Ga", "2h", 0.5, 0.1695, 0.5033], ["As", "1c", 0.5, 0, 0.2541], ["As", "2g", 0, 0.1718, 0.7573], ["Se", "1b", 0, 0.5, 0.7553], ["Se", "2h", 0.5, 0.3454, 0.2768]], "relaxed_in": "r²SCAN+rVV10", "starting_structure": "a calculated one, made by putting other elements into a structure from the Materials Project or the Crystallography Open Database and relaxing it with the learned potential PET-OMat"}, "ground_state": {"method": "r²SCAN+rVV10", "program": "our DFT code", "energy_above_hull_meV_per_atom": 7, "magnetic_order": "none"}, "notes_on_the_results": {"notes": ["VASP then ran HSE06 on four of the defect's structures and on the perfect cell, with the atoms held. Those are the states that were stable in r²SCAN or might become so, and the hybrid hasn't tested any other charge. The valence-band top is the perfect cell's highest level, moved by r²SCAN's step from its k-point to the true top, and the gap of 1.5 eV is HSE06's by our DFT code.", "As the Fermi level rises through the gap, the defect's charge goes from +1 to −1. (+1/−1) lies 0.76 eV above the valence-band top and 0.71 eV below the conduction-band bottom. It takes more than one electron at once (negative U), and there the charge 0 lies 0.21 eV higher.", "Counting from the valence-band top, the study from r²SCAN+rVV10's energies, in the same gap, has (+1/−1) at 0.62 eV.", "At a charge of +1, it has 3 Ga at 1.99 Å, where As had 4 Ga at 2.43 Å (of which 1 Ga is now 3.39 Å away), and lies 0.4 Å off the site. At a charge of −1, it has 3 Ga at 1.91 to 2.09 Å, where As had 4 Ga at 2.43 Å (of which 1 Ga is now 2.97 Å away), and lies 0.8 Å off the site, and one Ga atom has moved 0.9 Å towards the defect's site.", "The remaining notes are on the crystal's structure and ground state.", "At its size, the gap in r²SCAN+rVV10 is typically 20 to 40% too narrow, by our tests, and can be under half the real one."], "on_the_method": {"known_error": "Twenty donors' levels were 0.13 eV from measured ones on average, but the eight deeper than 0.1 eV were 0.3 off and the worst 1.2."}}, "run_times": {"this_property": ["Our DFT code, r²SCAN single point, 2 runs (11 atoms): 19 s (32 k-points) and 36 s (140 k-points) on 4 vCPUs (AMD EPYC).", "Our DFT code, r²SCAN single point with band energies (11 atoms, 100 k-points, bands at 118 k-points): 21 s on 16 vCPUs (AMD EPYC).", "Our DFT code, r²SCAN single point with band energies (11 atoms, 100 k-points, bands at 26 k-points): 25 s on 4 vCPUs (AMD EPYC).", "Our DFT code, HSE06 single point with band energies (11 atoms, 64 k-points, bands at 1 k-point): 3.2 min on 16 vCPUs (Intel Xeon).", "Our DFT code, r²SCAN single point with band energies (11 atoms, 72 k-points, bands at 4 k-points): 24 s on 4 vCPUs (Intel Xeon).", "Our DFT code, r²SCAN DFPT Γ-point phonons, permittivity and Born charges with their ground state (11 atoms, 100 k-points, further k-points of its own for the field's response): 3.0 min on 16 vCPUs (Intel Xeon).", "pydefect, finite-size charge corrections, 17 runs: 1 to 2 s each on 4 vCPUs, summing to 31 s.", "Its runs, timed or not, include those on the perfect crystal, and the semilocal search for the defect's structures."]}}